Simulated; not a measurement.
{"formula": "La6As3P2Se", "space_group": "C2/m", "property": "Bader charges", "method": {"name": "r²SCAN+rVV10, with Bader's analysis of the density", "program": "our DFT code", "known_error": "In our tests on over 100 crystals, our DFT code's and VASP's mean charges of an element differed by 0.01 e in the median, and by about 0.3 e at most, in perchlorates, where our DFT code's match a calculation with all the electrons."}, "notes": ["A Bader charge is not an oxidation state: in a salt it's usually smaller, and in an alloy it also counts how the atoms share the space.", "Our own script averages the atoms' charges, and gives any maximum of the density on a bond between two like atoms of a non-metal or metalloid to those atoms.", "Electrons between the atoms, as in an electride, count as an atom's unless the density has a maximum there."], "structure": {"cell": {"a": 18.828, "b": 4.325, "c": 8.653, "beta": 103.17}, "sites": [["La", "4i", 0.1684, 0, 0.0804], ["La", "4i", 0.1692, 0, 0.589], ["La", "4i", 0.4983, 0, 0.2428], ["As", "2a", 0, 0, 0], ["As", "4i", 0.335, 0, 0.6662], ["P", "4i", 0.334, 0, 0.1681], ["Se", "2c", 0, 0, 0.5]], "relaxed_in": "r²SCAN+rVV10", "starting_structure": "a calculated one from the Alexandria database"}, "values": {"mean_charges_e": {"La": 1.67, "As": -1.7, "P": -1.77, "Se": -1.38}, "mean_basin_volumes_Å3": {"La": 22.8, "As": 35.1, "P": 33.6, "Se": 33.6}}, "ground_state": {"method": "r²SCAN+rVV10", "program": "our DFT code", "energy_above_hull_meV_per_atom": 7, "magnetic_order": "none"}, "run_times": {"this_property": ["Our DFT code, r²SCAN+rVV10 single point with Bader charges (12 atoms, 288 k-points): 24 s on 16 vCPUs (AMD EPYC)."]}}